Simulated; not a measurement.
{"formula": "Na4OsN3", "space_group": "Cc", "property": "relaxed structure and formation energy", "method": {"name": "r²SCAN", "program": "dft", "known_error": "On compounds other than oxides and halides in our tests, it missed measured formation enthalpies by 0.06 eV per atom and volumes by 1.6% on average. Its competing phases and elements may have used any of our builds. Put on one zero, their energies agreed within 0.13 meV per atom in nine of ten, but about one magnetic run in fifty ended in another state."}, "notes": ["A learned potential took the relaxation's first steps, and DFT finished it. No distortion of lower symmetry was looked for, except any that an order of spins or orbitals brings, so the crystal may be unstable against one.", "The values with spin–orbit coupling rest on a further run, with no atom moved and the spins started along c. All the others leave it out.", "The hull is built from a list of measured and predicted phases of these elements, in the same method. Most of those were relaxed by a learned potential and then loosely by DFT, which in a few left the potential's cell as it was.", "In our tests the cohesive energies of 22 transition metals missed by 0.4 eV per atom on average, and a compound carries its elements' errors in proportion.", "A label such as Na1 counts that element's sites, in the structure's order.", "The formation energy is relative to bcc Na, hcp Os and N₂ molecules.", "Our list of phases has no other structure of this formula, so none was compared.", "r²SCAN can choose the wrong magnetic order, or give one to a crystal that really has none."], "caution": "Some of these results are doubtful; see the notes after them.", "structure": {"cell": {"a": 10.872, "b": 5.966, "c": 8.691, "beta": 114.33}, "sites": [["Na", "4a", 0, 0.1541, 0], ["Na", "4a", 0.0754, 0.3072, 0.6764], ["Na", "4a", 0.1909, 0.1659, 0.4051], ["Na", "4a", 0.2767, 0.3282, 0.0672], ["Os", "4a", 0.4051, 0.156, 0.7871], ["N", "4a", 0.0606, 0.5003, 0.9151], ["N", "4a", 0.2472, 0.0143, 0.6935], ["N", "4a", 0.446, 0.4316, 0.7409]], "relaxed_in": "r²SCAN", "before_relaxation": {"source": "a guess, made by putting other elements into another crystal's structure, and relaxing or resizing it with learned potentials", "space_group": "Cc", "cell": {"a": 10.966, "b": 6.107, "c": 8.752, "beta": 115.6}, "sites": [["Na", "4a", 0, 0.1444, 0], ["Na", "4a", 0.0858, 0.32, 0.6762], ["Na", "4a", 0.1913, 0.1653, 0.4047], ["Na", "4a", 0.2807, 0.3205, 0.0725], ["Os", "4a", 0.4087, 0.1433, 0.7896], ["N", "4a", 0.0598, 0.4898, 0.9113], ["N", "4a", 0.2435, 0.0169, 0.6936], ["N", "4a", 0.4356, 0.4169, 0.7385]]}}, "values": {"formation_energy_eV_per_atom": -0.22, "energy_above_hull_meV_per_atom": 12, "cohesive_energy_eV_per_atom": 3.57, "band_gap_eV": 0.71, "gap_is_direct": false, "least_direct_gap_eV": 0.77, "density_g_per_cm3": 4.19, "volume_Å3_per_atom": 16.05, "magnetic_order": "antiferromagnetic", "kind_of_order_is_decided_in_this_method": true, "net_moment_μB_per_formula_unit": 0.0, "formation_energy_with_spin_orbit_eV_per_atom": -0.219, "band_gap_with_spin_orbit_eV": 0.7, "dimensions_of_bonding": 3, "is_polar": true, "nearest_neighbours_Å": {"Os–N": 1.78, "Na–N": 2.33}, "neighbours": {"Na1": "4 N at 2.38 to 2.71 Å [NaN₄, with angles of 85 to 130°]", "Na2": "4 N (3 at 2.44 to 2.52 and 1 at 2.82 Å) [NaN₄, with angles of 82 to 134°]", "Na3": "4 N at 2.42 to 2.52 Å [NaN₄, with angles of 74 to 136°]", "Na4": "3 N (1 at 2.33 and 2 at 2.40 Å) [NaN₃, with angles of 109, 115 and 116°]", "Os": "3 N (1 at 1.78, 1 at 1.79 and 1 at 1.85 Å) [OsN₃ trigonal plane]", "N1 and N2": "1 Os at 1.78 to 1.85 Å and 5 Na at 2.38 to 2.71 Å", "N3": "1 Os at 1.79 Å and 5 Na (4 at 2.33 to 2.52 and 1 at 2.82 Å)"}, "shortest_distances_of_other_pairs_Å": {"Na–Na": 3.0, "Na–Os": 3.03}, "lowest_mixture_of_other_formulas": [{"formula": "Na3OsN3", "space_group": "Cmcm", "share_of_atoms": 0.875, "formation_energy_eV_per_atom": -0.265, "structure_is_by_analogy": true}, {"formula": "Na", "share_of_atoms": 0.125}], "energy_above_that_mixture_meV_per_atom": 12}, "notes_on_the_results": {"notes": ["Through its 3 to 4 N, each Na shares edges with 1 to 5 Na and 0 to 1 Os, and corners with 6 to 10 Na (Na–N–Na 73 to 173°) and 2 to 4 Os. Through its 3 N, Os shares an edge with 1 Na, and corners with 13 Na.", "The band gap is indirect, from the zone-boundary point k = (0.5, 0.5, 0) to Γ. The least direct gap lies at a point near k = (0, 0.35, 0.5). Here k is in the reciprocal axes of the conventional cell.", "Where a spin is spread over several atoms, as here, the gap in r²SCAN was typically about half of HSE06's in our tests."]}, "run_times": {"relaxation_and_ground_state": ["The learned potential PET-MAD, first guess at the structure, which DFT may not use (16 atoms): 11 s on 4 vCPUs (Intel Xeon).", "r²SCAN single point, 5 runs (16 atoms): from 12 s (48 k-points, light settings) to 40 s (45 k-points, spin-polarised) on 4 vCPUs (Intel Xeon), summing to 2.1 min.", "r²SCAN single point, 12 runs (spin-polarised): from 9 s (16 atoms, 48 k-points, light settings) to 54 s (16 atoms, 189 k-points) on 16 vCPUs, summing to 4.7 min.", "r²SCAN relaxation (16 atoms, 72 k-points, spin-polarised, 9 steps): 54 s on 16 vCPUs (Intel Xeon).", "r²SCAN single point with band energies, 4 runs (16 atoms, spin-polarised): from 38 s (48 k-points, bands at 21 k-points) to 96 s (189 k-points, bands at 282 k-points) on 16 vCPUs, summing to 4.3 min.", "r²SCAN+SOC single point with band energies (16 atoms, 48 k-points, bands at 21 k-points): 42 s on 16 vCPUs (Intel Xeon).", "Together these used 3.0 vCPU-hours."]}}